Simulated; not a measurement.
{"formula": "Ca2Al3Si4", "space_group": "Cmc2_1", "property": "orbital make-up of the electronic states", "method": {"name": "r²SCAN, with Löwdin's projections of the states", "program": "our DFT code", "known_error": "In our tests on 61 crystals, our DFT code and VASP agreed within 0.05 eV on a centre and 1 point on a share nine times in ten, but another choice of orbitals often changes a share by 10 to 60% of itself, and typically moves a centre by 0.1 eV, or by 0.3 for an early metal's d and 0.7 for a metal's p."}, "notes": ["Our DFT code projects the states on free atoms' orbitals, made orthogonal by Löwdin's method, and our own script averages over energy, so counts and shares are approximate.", "A shell's centre is the mean energy of the middle 80% of its filled states, over all its element's atoms, and its marks are the means around their 10% and 90% points. Its count includes its share of the bonds, so a formally empty shell has one too.", "Energies are from the Fermi level, and states are counted down to −17 eV. A shell may have gaps between its marks, so its centre is a mean and needn't be a level. Weight in a distant band can pull a mark far out, and the centre too.", "Densities of states are of both spins, and are converged to about 5%, except beside narrow peaks and in dips. Those at the Fermi level are averaged over about 0.1 eV, so beside a steep edge they take in its tail.", "The rest of the states lies in shells that aren't named, such as most elements' outer s, or in no orbital, as between the atoms. Most metals' empty p shells aren't projected on, so their neighbours' counts and shares take in part of that weight.", "The empty d shell of Ca is projected on for the shares, and not for the counts.", "The d shell of Ca is wide enough to take in part of the neighbours' states, so its weight at the Fermi level can be too high."], "structure": {"cell": {"a": 5.743, "b": 14.795, "c": 7.904}, "sites": [["Ca", "4a", 0, 0.1385, 0], ["Ca", "4a", 0, 0.352, 0.1853], ["Al", "4a", 0, 0.0701, 0.592], ["Al", "4a", 0, 0.2556, 0.5592], ["Al", "4a", 0, 0.4462, 0.5367], ["Si", "8b", 0.2155, 0.3119, 0.8295], ["Si", "8b", 0.2327, 0.0244, 0.3104]], "relaxed_in": "r²SCAN", "starting_structure": "a calculated one from the Materials Cloud three-dimensional crystals database, as copied in the data set Massive Atomic Diversity"}, "values": {"filled_shells": {"Al 3p": {"electrons_per_atom": 2.2, "centre_eV": -4.24, "lower_mark_eV": -9.8, "upper_mark_eV": -0.9}, "Si 3p": {"electrons_per_atom": 3.0, "centre_eV": -3.99, "lower_mark_eV": -8.3, "upper_mark_eV": -1.2}}, "states_at_the_fermi_level_per_eV_per_atom": 0.34, "mean_states_per_eV_per_atom_in_ranges_from_the_fermi_level": {"−1.5 to 0 eV": 0.3, "−0.3 to 0 eV": 0.28, "0 to 0.3 eV": 0.37, "0 to 1.5 eV": 0.46}, "shares_at_the_fermi_level_percent": {"Si 3p": 31, "Al 3p": 25, "Ca 3d": 16, "the rest": 28}, "states_at_the_fermi_level_per_eV_per_atom_of_its_element": {"Ca 3d": 0.24, "Al 3p": 0.26, "Si 3p": 0.23}}, "ground_state": {"method": "r²SCAN", "program": "our DFT code", "energy_above_hull_meV_per_atom": 194, "magnetic_order": "none"}, "notes_on_the_results": {"notes": ["Within 1.5 eV of the Fermi level the density of states, per eV and atom and averaged over about 0.1 eV, is highest (0.65) at the upper end of that range. Within 1.5 eV of the Fermi level it is lowest (0.25) at −0.40 eV."]}, "run_times": {"this_property": ["Our DFT code, r²SCAN single point with density of states, 2 runs (18 atoms, 245 k-points, 1,296-point k-mesh for the density of states): 73 to 78 s each on 16 vCPUs (AMD EPYC).", "Of these, the runs added for the analysis of the shells (methods run: r²SCAN) used 21 vCPU-minutes.", "Of these, the runs added for the analysis of the Fermi level (methods run: r²SCAN) used 19 vCPU-minutes.", "A calculation may also rest on runs that weren't added for it."]}}